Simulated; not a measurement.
{"formula": "Ge7Si25", "space_group": "P1", "property": "refractive index and optical absorption", "method": {"name": "r²SCAN by independent particles, moved to HSE06's gap, without excitons, local fields, phonons or spin–orbit coupling", "program": "dft", "known_error": "In our tests on 54 crystals with direct gaps over 1.2 eV, it missed the refractive index measured below the gap by 3% on average, while Abbe numbers were about a quarter too high, and absorption near the edge was often only half the measured."}, "notes": ["The onsets share the error of HSE06's gap. In our tests on 150 semiconductors to which it gave 1 to 4 eV, HSE06 missed the measured gap by 0.3 eV on average, and was up to about 1 eV too narrow in ionic ones.", "Coordinates of k are in the reciprocal axes of the conventional cell."], "caution": "Some of these results are doubtful; see the notes after them.", "structure": {"cell": {"a": 6.721, "b": 6.722, "c": 15.523, "alpha": 90, "beta": 90, "gamma": 70.53}, "sites": [["Ge", "1a", 0, 0, 0], ["Ge", "1a", 0.0003, 0.5004, 0.1248], ["Ge", "1a", 0.3725, 0.873, 0.7513], ["Ge", "1a", 0.3789, 0.8723, 0.2521], ["Ge", "1a", 0.8712, 0.3775, 0.2544], ["Ge", "1a", 0.8729, 0.3722, 0.751], ["Ge", "1a", 0.9951, 0.9949, 0.2534], ["Si", "1a", -0.0001, 0.4999, 0.3804], ["Si", "1a", -0.0005, 0.4994, 0.625], ["Si", "1a", -0.0003, 0.4998, 0.8767], ["Si", "1a", 0.3733, 0.3736, 0.3782], ["Si", "1a", 0.373, 0.3732, 0.6259], ["Si", "1a", 0.3732, 0.3735, 0.8771], ["Si", "1a", 0.3729, 0.8734, 0.5022], ["Si", "1a", 0.3786, 0.8727, 0.0012], ["Si", "1a", 0.3792, 0.3729, 0.1258], ["Si", "1a", 0.4953, 0.4953, 0.2525], ["Si", "1a", 0.4949, 0.4948, 0.7514], ["Si", "1a", 0.5003, 0.0002, 0.1249], ["Si", "1a", 0.4998, -0.0002, 0.3795], ["Si", "1a", 0.4995, -0.0004, 0.625], ["Si", "1a", 0.4999, -0.0003, 0.8775], ["Si", "1a", 0.5, 0.4998, 0.0009], ["Si", "1a", 0.4995, 0.4995, 0.5021], ["Si", "1a", 0.8705, 0.8768, 0.1257], ["Si", "1a", 0.8716, 0.3773, 0.9991], ["Si", "1a", 0.8722, 0.8719, 0.3808], ["Si", "1a", 0.8722, 0.8718, 0.8747], ["Si", "1a", 0.8733, 0.3726, 0.5026], ["Si", "1a", 0.8728, 0.8726, 0.6259], ["Si", "1a", 0.9948, 0.9947, 0.7506], ["Si", "1a", 0.9995, 0.9994, 0.503]], "relaxed_in": "r²SCAN", "starting_structure": "a calculated one from the Open Quantum Materials Database"}, "values": {"refractive_index_at_long_wavelengths": 3.4, "electronic_permittivity": 11.6, "refractive_index_at_589_nm": 3.89, "refractive_index_at_589_nm_by_polarisation": {"nearly perpendicular to the ac plane": 3.88, "at 10° from a": 3.89, "nearly perpendicular to the ab plane": 3.9}, "birefringence_at_long_wavelengths": 0.007, "birefringence_at_589_nm": 0.017, "abbe_number": null, "onset_of_direct_absorption_at_1_per_μm_eV": 2.55, "onset_above_band_gap_eV": 1.49, "onset_of_direct_absorption_at_10_per_μm_eV": 3.01, "direct_absorption_at_589_nm_per_μm": 0.2, "efficiency_of_an_ideal_solar_cell_0.5_μm_thick_by_direct_absorption_percent": 6.5}, "ground_state": {"method": "r²SCAN", "program": "dft", "energy_above_hull_meV_per_atom": 6, "magnetic_order": "none"}, "notes_on_the_results": {"notes": ["Every transition is moved up by 0.34 eV, which makes the least direct gap 1.18 eV, as in HSE06. The band gap in HSE06 is 1.06 eV, and without phonons nothing is absorbed between the two.", "The transition across r²SCAN's least direct gap, at a point near k = (0.04, 0.04, 0), is weak: its Kane energy 2|p|²/m is 0.02 eV, as a mean over polarisations. The first transition at that point whose mean Kane energy is 1 eV or more lies 1.77 eV higher.", "Direct absorption that is under 1 per μm, but can still matter in a thick piece, begins at the least direct gap of 1.18 eV.", "Some polarisation reaches 1 per μm at 2.49 eV, and at 2.64 eV all of them do, a spread of 0.15 eV. The first polarisation lies at 17° from c and the last at 19° from b, 87° apart.", "Up to 8 eV, the mean ε₂, smoothed, has a peak of 44 at 4.4 eV.", "Light of 589 nm lies above the direct gap, so the index there is the real part of a complex one, which we haven't tested and which can change fast with the wavelength. The mean index rises by 0.4954 from 656 to 486 nm, for an Abbe number of 5.8, which doesn't count, since the crystal absorbs at or near those wavelengths.", "Sunlight (AM1.5G) offers 45.2 mA/cm² above the band gap of 1.06 eV, of which a film 500 nm thick on a mirror, with no reflection at its front, absorbs 9.7 by direct transitions. With only the radiative loss of a perfect absorber with that gap, a film's efficiency would be 6.5%.", "The remaining notes are on the crystal's structure and ground state.", "At its size, the gap in r²SCAN is typically 20 to 40% too narrow, by our tests, and can be under half the real one."]}, "run_times": {"this_property": ["HSE06 single point with band energies (32 atoms, 18 k-points, bands at 4 k-points): 61 s on 32 vCPUs (AMD EPYC).", "r²SCAN single point with independent-particle optics, 2 runs (32 atoms, 60 k-points): 37 s (1 k-point for the optics, 45 empty bands) and 31 min (126 empty bands) on 16 vCPUs (AMD EPYC).", "Together these used 8.9 vCPU-hours."]}}